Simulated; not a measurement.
{"formula": "NaBaP", "space_group": "P-62m", "property": "infrared spectrum", "method": {"name": "r²SCAN+rVV10, from the harmonic vibrations at Γ and the Born charges, with the response to a field in r²SCAN", "program": "dft", "known_error": "In our tests of r²SCAN on 200 measured infrared and Raman lines of 41 crystals, half of the frequencies were within 1.6% and nine in ten within 7%, soft ones worst, but no intensity was compared with a measurement."}, "notes": ["By symmetry, the optical modes are 2A1′ + 2E″, seen in Raman spectra alone; 3A2″, seen in infrared spectra alone; 6E′, seen in both Raman and infrared spectra; and A1″ + 2A2′, seen in neither.", "Only a few kinds of bond are examined in naming a mode's motion, so it may also stretch others.", "The lines are at their harmonic, transverse frequencies. Stability away from Γ wasn't calculated. Intensities are areas, averaged over directions and for a mole of the formula as it's written. A relative one has the largest as 100, and is null where symmetry forbids the line. Brackets give the direction of the field that is absorbed. Only the main shares of the kinetic energy are given.", "The remaining notes are on the crystal's structure and ground state.", "The gap in r²SCAN+rVV10 is typically 20 to 30% too narrow, by our tests."], "caution": "Some of these results are doubtful; see the notes after them.", "values": {"infrared_active_lines": 9, "strongest_line_cm-1": 167, "its_intensity_km_per_mol": 394, "total_intensity_km_per_mol": 1353, "highest_polar_longitudinal_frequency_cm-1": 262, "lines": [{"frequency_cm-1": 70, "symmetry": "E″", "relative_intensity": null, "raman_active": true, "kinetic_energy": "Ba 100%"}, {"frequency_cm-1": 74, "symmetry": "A1′", "relative_intensity": null, "raman_active": true, "kinetic_energy": "Ba 96%"}, {"frequency_cm-1": 84, "symmetry": "E′ (⊥ c)", "relative_intensity": 0, "raman_active": true, "kinetic_energy": "Ba 87%"}, {"frequency_cm-1": 99, "symmetry": "A2′", "relative_intensity": null, "raman_active": false, "kinetic_energy": "Ba 71%, Na 29%"}, {"frequency_cm-1": 130, "symmetry": "E′ (⊥ c)", "relative_intensity": 26, "raman_active": true, "kinetic_energy": "Na 42%, Ba 35%, P 23%"}, {"frequency_cm-1": 138, "symmetry": "A2″ (∥ c)", "relative_intensity": 8, "raman_active": false, "kinetic_energy": "P 46%, Na 35%, Ba 20%"}, {"frequency_cm-1": 155, "symmetry": "A2″ (∥ c)", "relative_intensity": 90, "raman_active": false, "kinetic_energy": "P 91%"}, {"frequency_cm-1": 156, "symmetry": "A2′", "relative_intensity": null, "raman_active": false, "kinetic_energy": "Na 71%, Ba 29%"}, {"frequency_cm-1": 162, "symmetry": "E″", "relative_intensity": null, "raman_active": true, "kinetic_energy": "Na 100%", "motion": "stretches Na–P"}, {"frequency_cm-1": 167, "symmetry": "E′ (⊥ c)", "relative_intensity": 100, "raman_active": true, "kinetic_energy": "Na 54%, P 41%", "motion": "stretches Na–P"}, {"frequency_cm-1": 170, "symmetry": "E′ (⊥ c)", "relative_intensity": 54, "raman_active": true, "kinetic_energy": "Na 65%, P 33%", "motion": "stretches Na–P"}, {"frequency_cm-1": 175, "symmetry": "A1″", "relative_intensity": null, "raman_active": false, "kinetic_energy": "P 100%"}, {"frequency_cm-1": 188, "symmetry": "E′ (⊥ c)", "relative_intensity": 37, "raman_active": true, "kinetic_energy": "P 85%", "motion": "stretches Na–P"}, {"frequency_cm-1": 198, "symmetry": "A1′", "relative_intensity": null, "raman_active": true, "kinetic_energy": "Na 96%", "motion": "stretches Na–P"}, {"frequency_cm-1": 201, "symmetry": "A2″ (∥ c)", "relative_intensity": 27, "raman_active": false, "kinetic_energy": "Na 52%, P 47%", "motion": "stretches Na–P"}, {"frequency_cm-1": 215, "symmetry": "E′ (⊥ c)", "relative_intensity": 0, "raman_active": true, "kinetic_energy": "P 99%"}]}, "structure": {"cell": {"a": 7.902, "c": 4.67}, "sites": [["Na", "3f", 0.2417, 0, 0], ["Ba", "3g", 0.5859, 0, 0.5], ["P", "1b", 0, 0, 0.5], ["P", "2c", "1/3", "2/3", 0]], "relaxed_in": "r²SCAN+rVV10", "starting_structure": "a measured one from the Crystallography Open Database"}, "ground_state": {"method": "r²SCAN+rVV10", "program": "dft", "energy_above_hull_meV_per_atom": 0, "magnetic_order": "none"}, "notes_on_the_results": {"notes": ["The second strongest line, at 155 cm⁻¹, is 90% as strong as the strongest, so a small error could make them change places.", "The Born charges, as means over directions and each element's atoms, are 1.01 for Na, 2.38 for Ba and −3.38 for P. A line's dipole needn't follow from the mean Born charges, since their principal values run from −4.05 to −2.47 for P."]}, "run_times": {"this_property": ["r²SCAN+rVV10 finite-difference Γ-point phonons with their ground state (9 atoms, 112 k-points): 43 s on 16 vCPUs (AMD EPYC).", "r²SCAN DFPT permittivity and Born charges with their ground state (9 atoms, 112 k-points, further k-points of its own for the field's response): 29 s on 16 vCPUs (AMD EPYC).", "Together these used 19 vCPU-minutes."]}}